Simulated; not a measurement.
{"formula": "EuB6", "space_group": "Pm-3m", "property": "the f ion's valence, multiplet and levels, and the gap that they leave", "method": {"name": "the Hubbard-I limit, starting from the crystal as relaxed in r²SCAN", "program": "Elk 10.2.4; Quantum ESPRESSO 7.5 for the free ion's tabulated level and orbital", "run_in": "PBEsol", "as_run": ["Hubbard-I limit, from all-electron PBEsol without spin in Elk, with Eu's 4f electrons held in its core. The model omits their mixing with the bands, and their crystal field. The count is changed on every Eu at once, so a dilute one's levels may differ."], "by_quantity": ["band gap: PBEsol with Hubbard-I f levels", "effective moment of the f ion: the free ion's multiplets, at 300 K", "valence of the f ion: Hubbard-I limit"], "in_general": "All-electron PBEsol holds the f electrons in the core. Half an electron more or fewer gives the energy to gain or lose one. The free ion's multiplets are added, scaled to the lanthanides' measured spectra and ionisation energies (NIST). Mixing, crystal field and relaxation are left out. The loss energy is within 0.4 eV of EuO's and Ce₂O₃'s measured gaps, the gain energy 1 eV under Eu₂O₃'s (arXiv:1203.6771, cond-mat/0503667). Elk gives the crystal's levels, Quantum ESPRESSO the free ion's level and orbital, and TRIQS its multiplets. Our own scripts integrate the orbital's repulsion, add these up and choose the valence.", "caveats": ["The f level, and any gap that it sets, moves by about 0.3 eV with the size of the sphere in which the f electrons are held."]}, "notes": ["Hubbard-I limit, from all-electron PBEsol without spin in Elk, with Eu's 4f electrons held in its core. The model omits their mixing with the bands, and their crystal field. The count is changed on every Eu at once, so a dilute one's levels may differ.", "The free ion's ground multiplet is ⁸S7/2, with g = 1.99 and a saturated moment of 7.0 μB, and the next lies 3.2 eV higher. Its effective moment at 300 K is 7.9 μB."], "structure": {"cell": {"a": 4.153}, "sites": [["Eu", "1a", 0, 0, 0], ["B", "6f", 0.2016, 0.5, 0.5]], "relaxed_in": "r²SCAN", "starting_structure": "a measured one from the Crystallography Open Database"}, "values": {"f_ion's_valence_in_the_Hubbard-I_limit": 2, "energy_to_lift_an_f_electron_into_the_empty_bands_in_the_Hubbard-I_limit_in_eV": 1.1, "energy_to_bring_an_electron_from_the_filled_bands_into_the_f_shell_in_the_Hubbard-I_limit_in_eV": null, "gap_in_the_Hubbard-I_limit_where_it_is_zero_or_a_4f_level_sets_it_in_eV": "under 0.3", "PBEsol_gap_of_the_bands_other_than_f_at_the_valence_in_the_Hubbard-I_limit_in_eV": "under 0.3", "free_f_ion's_effective_moment_at_300_K_in_μB": 7.9}, "notes_on_the_results": {"notes": ["Eu is divalent here, with seven 4f electrons. For each Eu, it would cost 1.1 eV to lift one into the empty bands. The cost of adding one to a divalent ion is too high to be calculated.", "With divalent Eu, the other bands are metallic, or nearly so, in PBEsol, and the 4f level lies that far below the Fermi level.", "The words here may give a plain number for what is only a bound, is another crystal's or has no value. The values say which it is."]}, "run_times": {"this_calculation": ["Elk, PBEsol all-electron ground state with f electrons in the core, 2 runs (7 atoms): 15 to 23 s each on 16 vCPUs (AMD EPYC)."]}}